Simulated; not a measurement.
{"step": "Si–H → bare Si + H in a nearby bond", "site": "a dangling bond on Si, backed by two Si and one O", "place": "1.2 Å into the Si from interface 1, Si(001) under SiO₂", "stack": "SiO₂ on Si(001)", "series": ["H that leaves one passivated site, to end in a nearby bond (at H133, a dangling bond on Si, backed by two Si and one O) in a stack of SiO₂ on Si(001), by the charge", "the step X–H → bare X + H in a nearby bond (X is the site's own atom), at the dangling bonds in a stack of SiO₂ on Si(001)"], "model": "The clean cell has 258 atoms and is 12.2 × 12.2 Å in the plane. It repeats 18 Å of Si and 12 Å of amorphous SiO₂, with no vacuum. In the plane the Si has r²SCAN's lattice constant (a = 5.444 Å). The film is one small, fully bonded network of about 2.3 g/cm³, which stands in for the glass. The channel's atoms with one, two and three bonds to O number 2, 6 and 2 at interface 1, and 4, 5 and 2 at interface 2. The cell is one of 48 networks that were annealed by switching bonds under a model of springs, with six H atoms on chosen sorts of site. The learned potential PET-MAD relaxed the lowest, and r²SCAN chose among eight for a low energy, a clean gap, a small field in the channel and a usual density. The cell was aged until 47 anneals and pushes with PET-MAD proposed nothing that r²SCAN put 0.01 eV lower. r²SCAN then relaxed its atoms and its period. A real interface has many local structures, and this is only one.", "method": "Plane-wave PAW DFT in our DFT code, with waves that fade out about a cutoff of 510 eV and end at 561, the one k-point (¼, ¼, ¼) and 0.01 eV of Gaussian smearing. A model of springs sketched routes for this step, with its possible partners and the sides from which they meet. A learned potential followed those, and proposed 3 routes. The meta-GGA r²SCAN took a single point at each one's top, and relaxed the ends of each, with all atoms free in a fixed lattice. It ran a climbing-image nudged elastic band of five inner images on 2 of them, and the one with about the lowest top is given, with a preference for the named bonds and for low ends. The screened hybrid HSE06 then relaxed that route's ends and band again. The values in the double range-separated hybrid HISS are single points on HSE06's structures. The values in the GGA RPBE are single points on r²SCAN's structures. The periodic images of each stage's fitted dipole are removed by this study's own model of layered dielectrics. Every functional's start, top and end were solved with a search for lower electronic states. This is one step at one site of one model, and another mechanism can be lower. The energies have no vibrations, tunnelling or temperature.", "known_errors": "Against 10 measured activation energies of H₂'s reaction with dangling bonds and of the H's loss, with zero-point terms, HSE06 was 0.35 eV off on average (16% of their size). That missed our marks, but beat predicting no change between like cases. The others' mean misses were: HISS 0.36 eV (17%), r²SCAN 0.39 eV (18%). At the Si and Ge of a channel, its barriers counted from H₂ in the gas were on average 0.33 eV too low (21%), and its energies to free an H atom 0.48 eV too high (18%). Some of the measured barriers count from H₂ dissolved in the oxide, which could move that first error by 0.1 eV (6%) either way. Those are all in Si, SiGe, SiC or SiO₂, and no other material's, passivant's or step's energy was checked. In 162 cases drawn at random, a wider search from another seed found a top over 0.1 eV lower in r²SCAN for 11, by up to 1.05 eV (65% of its barrier). In 124 cases, VASP's r²SCAN barrier on the same structures differed by 0.01 eV on average (0.9%).", "conventions": "The reaction energy is the end's less the start's. Each is this route's own local minimum, with the reactants or the products side by side, and their lowest form can lie well under it. Atoms keep their numbers in the clean stack, but for added ones and the site's own H, which follow those, and z runs across the layers. Each near atom is given in one periodic image, so a bond may cross the cell's edge. An IAO charge is an atom's charge in our DFT code's intrinsic atomic orbitals.", "bonds_in_HSE06": {"broken": ["Si117–Si127", "Si128–H259"], "formed": ["Si117–H259", "Si127–H259"]}, "barrier_eV": {"HSE06": 2.93, "HISS": 3.21, "r²SCAN": 2.86, "RPBE": 2.68}, "reverse_barrier_eV": {"HSE06": 0.51, "HISS": 0.59, "r²SCAN": 0.52, "RPBE": 0.45}, "reaction_energy_eV": {"HSE06": 2.42, "HISS": 2.62, "r²SCAN": 2.35, "RPBE": 2.23}, "agreement_of_the_functionals": {"spread_of_the_barrier": "0.53 eV, or 18% of HSE06's barrier", "all_give_the_reaction_energy_one_sign": true}, "paths": {"HSE06": {"distance_along_it_angstrom": [0.0, 1.06, 2.41, 3.53, 4.71, 5.5, 6.28], "uncorrected_energy_eV": [0.0, 0.05, 2.12, 1.94, 2.93, 2.56, 2.42], "lengths_angstrom": {"Si117–Si127": [2.35, 2.35, 2.36, 2.34, 2.68, 3.15, 3.16], "Si117–H259": [3.22, 3.12, 1.87, 1.57, 1.55, 1.65, 1.69], "Si127–H259": [4.02, 3.8, 2.72, 2.82, 1.81, 1.56, 1.56], "Si128–H259": [1.49, 1.49, 1.54, 1.71, 2.21, 2.81, 3.29]}}, "r²SCAN": {"distance_along_it_angstrom": [0.0, 0.91, 1.75, 2.31, 3.26, 4.12, 4.79], "uncorrected_energy_eV": [0.0, 0.54, 2.02, 1.93, 2.86, 2.45, 2.35], "lengths_angstrom": {"Si117–Si127": [2.35, 2.37, 2.36, 2.35, 2.69, 3.17, 3.17], "Si117–H259": [3.22, 2.6, 1.88, 1.62, 1.55, 1.65, 1.68], "Si127–H259": [4.01, 3.12, 2.74, 2.64, 1.8, 1.55, 1.56], "Si128–H259": [1.49, 1.49, 1.54, 1.67, 2.21, 2.88, 3.26]}}}, "hydrogen's_vibrations_in_r²SCAN": {"moving_atoms_with_all_others_held": ["H259"], "harmonic_modes_per_cm": {"start": [646, 734, 2147], "top": ["406i", 599, 1847], "end": [575, 689, 1941]}, "zero_point_energy_to_add_eV": {"barrier": {"H": -0.067, "D": -0.047}, "reverse_barrier": {"H": -0.047, "D": -0.033}, "reaction_energy": {"H": -0.02, "D": -0.014}}}, "rates": {"about": "Estimates as (kT/h) exp(−barrier/kT), with any zero-point term above, and with no entropy or tunnelling. They are for atoms that already lie as at that end, so the supply of a reactant isn't in them. A barrier under 0.15 eV has none, nor has a path with no top between its ends, or an end that is held or that lies over a dip. The isotope ratio is from the harmonic partition functions of the modes above. An error of 0.1 eV is a factor of 18 at 125 °C, and of 6 at 400 °C.", "forward at 125 °C": {"log10_per_second": {"HSE06": -23.3, "HISS": -26.9, "r²SCAN": -22.4, "RPBE": -20.2}, "spread_in_decades": 6.7, "rate_over_that_with_D_for_every_moving_H": 1.9}, "forward at 400 °C": {"log10_per_second": {"HSE06": -8.3, "HISS": -10.4, "r²SCAN": -7.8, "RPBE": -6.4}, "spread_in_decades": 4.0, "rate_over_that_with_D_for_every_moving_H": 1.6}, "reverse at 125 °C": {"log10_per_second": {"HSE06": 7.1, "HISS": 6.0, "r²SCAN": 6.9, "RPBE": 7.8}, "spread_in_decades": 1.8, "rate_over_that_with_D_for_every_moving_H": 1.7}, "reverse at 400 °C": {"log10_per_second": {"HSE06": 9.7, "HISS": 9.1, "r²SCAN": 9.6, "RPBE": 10.1}, "spread_in_decades": 1.0, "rate_over_that_with_D_for_every_moving_H": 1.5}}, "electrons_in_HSE06": {"gap of Si, eV": 1.13, "start": {"iao_charges": {"H259": -0.1, "Si128": 0.69, "Si117": -0.12, "Si127": 0.6}}, "top": {"iao_charges": {"H259": 0.02, "Si128": 0.3, "Si117": 0.05, "Si127": 0.66}, "localised orbitals over the valence edge of Si": [{"eV": -0.01, "spin": "both", "filling": 1.0, "largest_shares": {"Si128": 0.38, "Si112": 0.12, "Si117": 0.07}}]}, "end": {"iao_charges": {"H259": -0.15, "Si128": 0.3, "Si117": 0.12, "Si127": 0.79}, "localised orbitals over the valence edge of Si": [{"eV": -0.04, "spin": "both", "filling": 1.0, "largest_shares": {"Si128": 0.34, "Si117": 0.1, "Si112": 0.06}}]}}, "ends_in_HSE06": {"start": [{"atom": "H259", "bonds_angstrom": {"Si128": 1.486}}, {"atom": "Si128", "bonds_angstrom": {"H259": 1.486, "O181": 1.635, "Si112": 2.328, "Si117": 2.333}, "bond_angles_degrees": [104.2, 105.3, 109.2, 111.7, 112.6, 113.2]}, {"atom": "Si117", "bonds_angstrom": {"Si108": 2.314, "Si128": 2.333, "Si127": 2.351, "Si107": 2.367}, "bond_angles_degrees": [99.5, 102.5, 111.7, 111.7, 112.9, 118.9]}, {"atom": "Si127", "bonds_angstrom": {"O239": 1.652, "Si117": 2.351, "Si116": 2.363, "Si124": 2.47}, "bond_angles_degrees": [103.8, 106.7, 107.5, 108.3, 113.6, 116.6]}], "end": [{"atom": "H259", "bonds_angstrom": {"Si127": 1.556, "Si117": 1.688}, "bond_angles_degrees": [153.6]}, {"atom": "Si128", "bonds_angstrom": {"O181": 1.679, "Si117": 2.334, "Si112": 2.403}, "bond_angles_degrees": [85.5, 95.5, 96.3]}, {"atom": "Si117", "bonds_angstrom": {"H259": 1.688, "Si108": 2.314, "Si128": 2.334, "Si107": 2.35}, "bond_angles_degrees": [85.8, 93.7, 108.5, 115.5, 119.2, 121.8]}, {"atom": "Si127", "bonds_angstrom": {"H259": 1.556, "O239": 1.631, "Si116": 2.342, "Si124": 2.435}, "bond_angles_degrees": [93.3, 100.7, 107.3, 109.9, 118.3, 121.7]}]}, "near_atoms_in_HSE06_angstrom": {"start": {"H259": [1.84, 1.08, 1.11], "Si117": [0.18, -0.16, -1.35], "Si127": [-1.76, -0.3, -0.02], "Si128": [2.09, 0.2, -0.06], "O239": [-1.32, -1.07, 1.38], "O181": [2.54, -1.28, 0.46], "Si108": [-0.37, 1.7, -2.62], "Si124": [-2.66, 1.98, 0.22], "Si172": [-1.16, -2.55, 2.02], "Si107": [0.79, -2.03, -2.67], "Si118": [-1.05, 3.34, -1.03], "Si116": [-3.42, -1.44, -1.24], "Si130": [3.06, -2.77, 0.1], "Si112": [3.88, 0.92, -1.36], "O199": [0.52, -0.08, 4.37], "O216": [1.02, 4.06, 1.65], "Si129": [0.69, 4.51, 0.1], "Si97": [-2.2, 1.0, -3.95], "O231": [-2.65, -3.16, 2.18], "Si99": [1.48, 2.25, -3.96], "Si103": [-4.06, 0.33, -2.65], "O176": [-3.88, 0.78, 3.04], "Si100": [2.64, -1.46, -4.01], "Si113": [-4.61, 2.04, -1.16], "Si101": [4.48, -0.9, -2.69], "O213": [2.39, 1.82, 4.37], "O256": [5.25, 1.7, 1.42], "Si123": [5.76, 1.04, 0.02]}, "top, those over 0.1 Å from the start": {"H259": [0.0, 0.0, 0.0], "Si117": [0.45, -0.09, -1.48], "Si128": [2.15, 0.37, 0.33]}, "end, those over 0.1 Å from the start": {"H259": [-0.87, -0.38, -0.94], "Si117": [0.67, -0.03, -1.51], "Si127": [-2.03, -0.29, 0.1], "Si128": [2.08, 0.34, 0.32], "Si116": [-3.52, -1.49, -1.25], "Si112": [3.75, 0.88, -1.31]}}, "other_routes_in_r²SCAN": ["Its top lies 0.01 eV over the given one's."], "run_times": ["r²SCAN relaxation in our DFT code (258 atoms): 66 s on 16 vCPUs (AMD EPYC).", "r²SCAN single point with a search for lower states in our DFT code, 4 runs (258 atoms): 104 to 212 s each on 16 vCPUs (AMD EPYC).", "sketches of the reaction's routes from a model of springs: 3 s on 2 vCPUs (AMD EPYC).", "searches for saddles and their ends with a learned potential, and not DFT (258 atoms): 24 s on one shared H100.", "r²SCAN single point in our DFT code, 3 runs (258 atoms): 30 to 34 s each on 16 vCPUs (AMD EPYC).", "r²SCAN relaxation of a reaction's end in our DFT code, 6 runs (258 atoms): 55 to 89 s each on 16 vCPUs (AMD EPYC).", "r²SCAN elastic band in our DFT code, 2 runs (258 atoms): 654 to 665 s each on 16 vCPUs (AMD EPYC).", "HSE06 relaxation in our DFT code (258 atoms): 20 s on one H100.", "HSE06 single point with a search for lower states in our DFT code (258 atoms): 34 s on one H200.", "HSE06 relaxation of a reaction's end in our DFT code, 2 runs (258 atoms): 185 to 226 s each on 16 vCPUs (AMD EPYC).", "HSE06 elastic band in our DFT code (258 atoms): 1,687 s on 32 vCPUs (AMD EPYC).", "HSE06 single point with a search for lower states in our DFT code, 3 runs (258 atoms): 457 to 508 s each on 32 vCPUs (AMD EPYC).", "HISS single point with a search for lower states in our DFT code, 3 runs (258 atoms): 496 to 705 s each on 32 vCPUs (AMD EPYC).", "HISS single point with a search for lower states in our DFT code (258 atoms): 60 s on one H200.", "RPBE single point with a search for lower states in our DFT code, 4 runs (258 atoms): 65 to 88 s each on 16 vCPUs (AMD EPYC).", "r²SCAN displacements of hydrogen in our DFT code, 3 runs (258 atoms): 120 to 133 s each on 16 vCPUs (AMD EPYC)."]}